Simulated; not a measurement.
{"fragment": "SiCl4", "formula": "SiCl4", "covered_by": "PF3*, 3 in the cell, or 2.6 a nm²", "face": "NiSi(111)", "about": "Part of a network of reactions for the thermal atomic layer deposition of NiSi on itself. The slab was cut from the crystal at rev-vdW-DF2's lattice (a = 5.156, b = 3.364, c = 5.600 Å), and is 8.2 Å thick, with its lowest 57% of atoms held and Ni and Si outermost. In rev-vdW-DF2 it had the lowest surface energy, by only 1 to 3%, of 39 endings of 9 low-index faces that aren't polar, each in its smallest cell, at chemical potentials midway between those of the film's equilibria with its two neighbouring solids. In rev-vdW-DF2's tests of this slab with Cl, CO and an adatom, a finer k-mesh than the energies' moved an energy of adsorption by up to 0.01 eV (0.8%), a wider cell (where the site was the same) by 0.009 eV (0.7%), and more held layers by 0.03 eV (2.3%), where the percentages are of those energies' mean size.", "method": "Plane-wave PAW DFT in our DFT code. rev-vdW-DF2 made the structures and vibrations, from starts that learned potentials proposed, and r²SCAN+rVV10, optB88-vdW and RPBE are single points on those structures. optB88-vdW is close kin to rev-vdW-DF2, so their agreement shows little. RPBE has no dispersion, so it binds large fragments too weakly, to the slab and to each other. A star marks what is adsorbed. Energies are electronic, with no zero-point energy unless they say so. PET-MAD ran with D3 dispersion. The slab is Ni42Si48, with its lowest 51 atoms held, in a cell of 1.16 nm² by 27.5 Å, with a dipole correction. Its k-mesh is 2×2 shifted for structures and 3×3 shifted for energies, which are extrapolated from a Gaussian smearing of 0.2 eV. Each energy had a search for lower electronic states. rev-vdW-DF2's also tested for a magnet, and the other methods have spin only where it found one. In a bond or a structure the slab's atoms are marked (s) and the layer's (l), and z is from the slab's highest atom under the layer alone. Atoms count as bonded within 1.22 times the sum of their covalent radii plus 0.1 Å, and hollows of different stacking aren't told apart. Wavenumbers are with the slab held still, so by the reduced mass the stretch of a bond to one of its atoms is too low, by up to about half where that atom is much the lighter. The layer is held still too, so the stretch of a heavy atom's bond to one of its light atoms can be several times too low. The layer's copies are spectators, and whatever the equation names is added to them. Every structure has that same count, which stay whole on the slab but are arranged anew, and its energy is taken against the layer alone, as its own search arranged it, which needn't be the lowest way. What is added can squeeze the spectators into the rest of a small cell, which can cost more than on a wide face at this coverage. Only a metal atom that is added, bare or in a complex, may bond to spectators, and not if one of its ligands is their like. Any other bond to one counts as another species, and so as another step. Whether such a layer would form, or last at a process's temperature, isn't tested here.", "the_layer_alone_in_rev-vdW-DF2": {"copies_by_their_bonds": {"P to 1 Ni": 3}}, "known_errors": ["Against 9 binding energies of H, O and small molecules on Ru, Rh and Ir, derived from measurements, the mean absolute error was 0.33 eV (29% of the mean size) in rev-vdW-DF2, 0.49 (43%) in r²SCAN+rVV10, 0.33 (29%) in optB88-vdW and 0.29 (25%) in RPBE. In rev-vdW-DF2, all of them were too strong. RPBE's error is mostly that of NH₃ and two alkanes, which it binds too weakly or not at all. In rev-vdW-DF2, 7 differences between them of over 0.2 eV (0.61 on average) were 25% off, and 100% had the right sign. So rev-vdW-DF2 missed our pass mark (0.2 eV and 25%, with differences under 50% off and 85% right in sign). Trends between faces are barely tested. No measured case had a halogen, a precursor or a large ligand, or was on Mo or a compound.", "That check is of clean faces. Among spectators only two values were checked, water's binding among O on Ru and CO's barrier to burning among O on Rh (with 0.44 of a layer, against the measured 0.5), and the mean absolute error was 0.18 eV (20% of the mean size) in rev-vdW-DF2, 0.33 (37%) in r²SCAN+rVV10, 0.18 (21%) in optB88-vdW and 0.27 (30%) in RPBE. These are too few for a pass.", "A lower arrangement may exist. A fragment that is no step's reactant has seldom had such a start.", "Of 161 random states and tops on covered faces, a search twice as long from another seed found one lower by over 0.1 eV for 29 (18%), by 1.12 eV at most, and only a higher one for 25. It found one for 1 of the 2 that had none.", "In 14 random cases with no spin in the narrower cells, VASP's r²SCAN+rVV10 gave the saddles' heights over their two ends within 0.008 eV of this program's on average (1.0% of their mean size), and 0.04 eV at worst."], "search": "The learned potential PET-MAD relaxed 56 starts, and then 32 changes to the lowest. The starts brought the free molecule down onto the layer or into a hole in it, or took its poses from the clean face, so a lower form may lie behind a barrier. Another learned potential relaxed the lowest again. DFT relaxed 3 of the proposed structures.", "reaction": "SiCl4(g) → SiCl4*", "its_energy_eV": {"covered": {"rev-vdW-DF2": -0.38, "r²SCAN+rVV10": -0.44, "optB88-vdW": -0.55, "RPBE": 0.28, "range": "0.83 eV, 201% of their mean size (0.17 eV without RPBE)", "signs": "differ, but only by RPBE's"}, "clean": {"rev-vdW-DF2": -0.41, "r²SCAN+rVV10": -0.44, "optB88-vdW": -0.52, "RPBE": 0.24}}, "rise_from_the_clean_face_eV": {"rev-vdW-DF2": 0.02, "r²SCAN+rVV10": 0.0, "optB88-vdW": -0.03, "RPBE": 0.04, "range": "0.07 eV, of values near zero (0.05 eV without RPBE)", "signs": "too near zero to tell"}, "in_rev-vdW-DF2": {"bonded": "it lies clear of the slab", "bonded_on_the_clean_face": "no bond to the slab", "bonds_to_the_slab_Å": "none, and the nearest contact is 3.35 Å", "own_bonds_Å": {"Cl1–Si2": 2.05, "Si2–Cl3": 2.03, "Si2–Cl4": 2.03, "Si2–Cl5": 2.03}, "bader_charge_e": 0.01, "bader_charges_e": {"Cl1": -0.73, "Si2": 2.86, "Cl3": -0.71, "Cl4": -0.71, "Cl5": -0.7}, "work_function_eV": {"the_layer_alone": 5.04, "with_it": 4.91}, "wavenumbers_cm-1": "14 19 25 33 41 46 140 141 205 206 210 392 567 592 594", "to_the_nearest_spectators_Å": ["Cl1–F(l) 3.27", "Cl1–F(l) 3.42", "Cl1–P(l) 3.98"], "structure_Å": "Cl1 0.00 0.00 2.78; Si2 -0.23 0.21 4.81; Cl3 1.60 0.06 5.69; Cl4 -1.44 -1.27 5.49; Cl5 -1.05 2.03 5.19; F(l) -3.24 0.40 2.86; F(l) -0.01 -3.42 2.91; P(l) 3.00 2.51 2.06"}, "run_times": ["a search for a fragment's layers with the learned potential PET-MAD (126 atoms): 3,081 s on 16 vCPUs (AMD EPYC).", "anneals by molecular dynamics, and relaxations with a learned potential, and not DFT (102 atoms): 28 s on one shared H100.", "relaxations with a learned potential, and not DFT, 2 runs (102 to 107 atoms): 2 s each on one shared H100.", "rev-vdW-DF2 relaxation of a slab in our DFT code, 7 runs (102 to 107 atoms): 90 to 305 s each on 16 vCPUs (AMD EPYC, Intel Xeon).", "rev-vdW-DF2 single point on a slab in our DFT code, with a search for lower electronic states, 4 runs (102 to 107 atoms): 22 to 635 s each on 16 vCPUs (AMD EPYC, Intel Xeon).", "a search for a fragment's poses with the learned potential PET-MAD (95 atoms): 1,027 s on 16 vCPUs (AMD EPYC).", "a search for a fragment's poses among spectators with the learned potential PET-MAD (107 atoms): 458 s on 16 vCPUs (Intel Xeon).", "r²SCAN+rVV10 single point on a slab in our DFT code, with a search for lower electronic states, 2 runs (102 to 107 atoms): 265 to 429 s each on 16 vCPUs (Intel Xeon).", "optB88-vdW single point on a slab in our DFT code, with a search for lower electronic states, 2 runs (102 to 107 atoms): 81 to 190 s each on 16 vCPUs (AMD EPYC, Intel Xeon).", "RPBE single point on a slab in our DFT code, with a search for lower electronic states, 2 runs (102 to 107 atoms): 80 to 173 s each on 16 vCPUs (Intel Xeon).", "rev-vdW-DF2 force constants of an adsorbate by finite differences in our DFT code (107 atoms): 1,451 s on 16 vCPUs (Intel Xeon)."]}